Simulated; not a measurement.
{"material": "amorphous SiO₂/largely crystalline HfO₂ with an oxide layer of 50% In and 50% Sr", "family": "dipole layers between amorphous silica and largely crystalline hafnia", "design": {"dopant": "Sr", "codopant": "In", "share": 50}, "added_cations_1e14_per_cm2": {"In": 3.63, "Sr": 3.63}, "method": "Learned potentials made this structure. NEP89 quenched the two films, and PET-MAD relaxed them, and then, with every mass set to 25 u, melted the middle of the stack at 5000 K, held it at 3200 K for 4.5 ps, cooled it to 1400 K in 9 ps and then to 100 K, and relaxed it. r²SCAN at 500 eV (PAW, Γ point, dipole correction) then relaxed it for up to 12 steps, towards 0.12 eV/Å. Atoms tagged 0 stayed where the potentials put them, and those tagged 2 moved as one body. The undoped stacks' and crystalline oxides' values were calculated beforehand in the DFT code, with the same PAW files. A threshold shift is the vacuum step of a blank, which is the same stack with a layer of HfO₂, less this stack's.", "check_against_measurements": "This method missed its check: for six elements, differences between mean shifts were 0.32 V off, where 0.25 was allowed and predicting no change gives 0.44. That supports a large change's direction, and not its size. The other quantities are unchecked. No measured shift was compared for In. Measured with Sr alone, in other stacks: the most negative of five caps of unknown dose (Kirsch et al., Applied Physics Letters, 2008), whose shifts were 0.25 to 0.6 V in size (Sivasubramani et al., VLSI Symposium 2007).", "limits": "There is no silicon channel, gate metal or fixed charge, and the layer was put at the interface by hand. The potentials have no explicit long-range electrostatics. PET-MAD's energies favour large dipoles more than r²SCAN's do, so it probably exaggerates differences between layers. The slab's free faces can set its gap. The melt's height is fixed by an assumed volume for each oxide, which the added thickness mostly repeats.", "note": "This is one small glass. Its step scatters from glass to glass by 0.6 to 1.2 V, depending on the layer, so only the mean of many is a prediction. A state's shares are as the DFT code divides it among the atoms, and another division would give other shares.", "zero_of_the_shifts": "The blank only adds HfO₂ to HfO₂, which should shift nothing, yet its vacuum step lies 0.26 ± 0.05 V from that of the stack with no layer, for an unknown cause. So the zero of these shifts is unsure by about that much, and those from the blank were mostly more negative than the measured ones.", "threshold_shift_of_all_cells_V": {"mean": -0.814, "standard_error": 0.07, "cells": 127, "mean_from_the_stack_with_no_layer": -0.549}, "r2SCAN": {"vacuum_step_hafnia_less_silica_eV": 0.318, "slab_gap_eV": 3.125, "highest_filled_state_shares": {"O": 0.94, "Si": 0.0, "Hf": 0.03, "In": 0.02, "Sr": 0.01}, "lowest_empty_state_shares": {"O": 0.62, "Si": 0.07, "Hf": 0.05, "In": 0.22, "Sr": 0.05}, "threshold_shift_V": -1.114, "largest_force_left_eV_per_angstrom": 0.088, "dopants": {"In": {"effective_coordination_number": 4.65, "oxygen_bond_angstrom": 2.143, "share_of_its_oxygens_on_Si": 0.06, "share_of_its_oxygens_on_Hf": 0.89}, "Sr": {"effective_coordination_number": 5.21, "oxygen_bond_angstrom": 2.508, "share_of_its_oxygens_on_Si": 0.15, "share_of_its_oxygens_on_Hf": 0.85}}, "Si_O_Si_bridges": 47, "oxygens_on_one_Si": 2, "O_O_bonds": 0}, "structure_from_the_learned_potentials": {"cell_angstrom": [10.5, 10.5, 29.0], "elements": "O Si O O Si O O O Si O O O Si Si O O Si O O Si Si Si O O O O O O O Si Si O O Si O Si Si O Si O O O O O O O Si O O Si O Si O Si O Si O O O Si O O O Si O O Si Si O O O O O O Hf O O Hf O Hf O Hf O O Hf O O O O O O Hf O O Hf Hf O O Hf O Hf O O O O O O Hf Hf Hf O Hf O Hf Hf O Hf O O O O Hf O O O Hf Hf O O Hf O O O Hf O O Hf O O O Hf O O O In Sr In In Sr O O O O O Sr O In Sr O O O O", "tags": "111010011110011110000000011011011100110100001000111110100110100100001011222122221211212122112121111122112111112221121122112212211222121112221221111111111111111111", "positions_angstrom": [[0.454, 8.611, 12.1], [9.751, 9.659, 11.885], [5.993, 6.201, 9.06], [5.727, 4.44, 7.289], [2.965, 8.133, 10.877], [9.86, 3.636, 5.89], [4.069, 10.345, 7.628], [7.668, 7.842, 10.509], [0.721, 1.746, 11.815], [6.827, 3.862, 9.659], [6.888, 8.272, 16.025], [3.89, 1.062, 5.286], [5.192, 7.603, 6.074], [6.116, 0.973, 10.909], [0.861, 5.153, 10.144], [3.242, 5.713, 9.087], [1.691, 6.206, 9.207], [2.062, 2.992, 5.638], [9.553, 6.292, 6.048], [6.739, 4.906, 8.447], [4.602, 10.347, 6.083], [10.162, 10.208, 6.516], [0.714, 2.523, 7.826], [4.682, 3.587, 5.202], [3.867, 2.398, 7.544], [8.486, 9.05, 12.711], [2.216, 1.374, 12.319], [0.279, 1.008, 5.718], [8.935, 2.324, 9.188], [8.5, 8.662, 9.357], [3.622, 2.554, 5.925], [1.775, 7.733, 9.817], [6.474, 9.957, 11.307], [7.104, 8.577, 11.882], [6.201, 0.14, 6.25], [4.479, 6.776, 8.917], [1.126, 7.297, 12.757], [0.627, 1.51, 10.232], [4.22, 1.172, 8.57], [3.158, 1.159, 9.789], [7.399, 4.626, 5.314], [4.439, 8.884, 5.376], [8.222, 4.952, 7.761], [5.248, 6.187, 5.279], [5.67, 1.168, 9.343], [1.017, 6.368, 7.755], [5.783, 4.693, 5.697], [9.318, 7.638, 8.383], [0.542, 3.316, 12.176], [0.015, 4.678, 11.449], [3.071, 9.631, 11.42], [3.33, 0.72, 11.343], [10.194, 0.635, 12.446], [8.778, 4.847, 6.214], [6.314, 7.66, 12.913], [7.301, 9.563, 6.753], [8.658, 9.953, 5.974], [8.983, 4.248, 11.07], [1.292, 7.659, 14.302], [10.303, 7.266, 7.139], [7.363, 1.964, 11.26], [10.142, 0.188, 8.07], [4.367, 7.405, 7.444], [8.073, 3.099, 10.318], [7.586, 9.566, 8.356], [0.325, 8.695, 6.485], [10.347, 1.604, 8.837], [0.586, 2.57, 6.21], [0.131, 5.972, 12.488], [6.732, 8.081, 6.351], [9.393, 9.676, 10.304], [4.365, 7.836, 10.136], [8.757, 9.371, 21.784], [5.257, 6.648, 21.983], [1.758, 8.123, 23.369], [3.913, 6.42, 15.891], [3.499, 1.727, 23.793], [0.004, 0.286, 22.263], [5.25, 4.119, 21.786], [0.004, 5.535, 22.27], [10.392, 5.915, 15.862], [5.26, 8.122, 23.374], [1.759, 10.421, 17.99], [8.036, 4.911, 17.741], [7.005, 0.284, 22.27], [1.93, 7.549, 17.437], [7.003, 1.724, 23.798], [9.045, 10.368, 18.063], [0.007, 9.418, 23.736], [1.755, 6.648, 21.981], [0.022, 3.714, 18.055], [0.014, 1.389, 18.218], [1.754, 1.399, 21.977], [3.384, 1.824, 16.476], [8.751, 2.871, 23.374], [1.668, 9.228, 19.655], [3.483, 0.095, 20.147], [5.319, 7.888, 18.292], [8.943, 9.183, 19.647], [5.485, 3.314, 15.284], [1.752, 2.87, 23.37], [7.01, 9.418, 23.746], [3.439, 5.443, 20.068], [5.172, 0.304, 18.18], [3.507, 6.978, 23.793], [5.24, 5.342, 17.956], [1.992, 4.418, 15.091], [5.358, 4.299, 19.69], [3.345, 1.325, 18.398], [3.606, 6.66, 18.3], [0.004, 1.724, 23.794], [3.505, 5.535, 22.268], [8.756, 6.649, 21.982], [7.276, 3.858, 16.034], [1.738, 4.082, 19.454], [8.754, 1.401, 21.981], [1.841, 6.371, 15.752], [2.39, 5.0, 17.699], [3.509, 9.421, 23.744], [0.008, 6.976, 23.797], [9.031, 2.128, 19.377], [8.631, 4.033, 19.542], [5.262, 9.369, 21.788], [5.255, 1.397, 21.984], [3.856, 3.072, 19.131], [8.758, 8.122, 23.371], [7.004, 5.534, 22.271], [10.494, 5.058, 20.149], [8.79, 3.929, 14.812], [3.504, 0.285, 22.267], [6.995, 4.167, 23.748], [1.761, 9.37, 21.783], [0.083, 0.056, 20.158], [5.251, 2.872, 23.372], [7.006, 10.171, 20.076], [0.121, 8.043, 19.726], [5.087, 9.366, 19.637], [8.746, 4.121, 21.79], [7.009, 6.974, 23.798], [1.752, 4.119, 21.787], [6.813, 6.799, 17.401], [10.497, 4.166, 23.744], [3.5, 4.17, 23.745], [8.172, 7.662, 18.603], [3.766, 3.96, 16.109], [10.181, 6.414, 18.126], [7.278, 1.143, 18.509], [5.241, 7.807, 14.834], [8.564, 6.528, 14.294], [7.389, 1.948, 16.664], [7.059, 5.366, 20.212], [4.089, 9.48, 14.869], [3.36, 8.108, 19.744], [0.338, 1.651, 16.247], [1.938, 10.346, 15.476], [2.612, 7.122, 12.117], [0.099, 3.686, 15.853], [5.528, 0.79, 15.582], [1.603, 2.128, 19.282], [6.76, 5.795, 15.595], [6.708, 2.93, 19.426], [4.785, 1.244, 11.829]]}, "structure_after_r2SCAN": {"cell_angstrom": [10.5, 10.5, 29.0], "elements": "O Si O O Si O O O Si O O O Si Si O O Si O O Si Si Si O O O O O O O Si Si O O Si O Si Si O Si O O O O O O O Si O O Si O Si O Si O Si O O O Si O O O Si O O Si Si O O O O O O Hf O O Hf O Hf O Hf O O Hf O O O O O O Hf O O Hf Hf O O Hf O Hf O O O O O O Hf Hf Hf O Hf O Hf Hf O Hf O O O O Hf O O O Hf Hf O O Hf O O O Hf O O Hf O O O Hf O O O In Sr In In Sr O O O O O Sr O In Sr O O O O", "tags": "111010011110011110000000011011011100110100001000111110100110100100001011222122221211212122112121111122112111112221121122112212211222121112221221111111111111111111", "positions_angstrom": [[0.44, 8.636, 12.168], [9.719, 9.656, 11.898], [5.994, 6.203, 9.05], [5.727, 4.44, 7.289], [2.933, 8.112, 10.891], [9.86, 3.636, 5.89], [4.069, 10.345, 7.628], [7.67, 7.82, 10.476], [0.702, 1.739, 11.812], [6.812, 3.846, 9.641], [6.782, 7.862, 15.873], [3.89, 1.062, 5.286], [5.192, 7.603, 6.074], [6.102, 0.944, 10.897], [0.854, 5.115, 10.105], [3.243, 5.708, 9.07], [1.69, 6.189, 9.205], [2.062, 2.992, 5.638], [9.553, 6.292, 6.048], [6.739, 4.906, 8.447], [4.602, 10.347, 6.083], [10.162, 10.208, 6.516], [0.714, 2.523, 7.826], [4.682, 3.587, 5.202], [3.867, 2.398, 7.544], [8.433, 9.052, 12.682], [2.198, 1.361, 12.299], [0.279, 1.008, 5.718], [8.922, 2.308, 9.165], [8.504, 8.661, 9.358], [3.622, 2.554, 5.925], [1.751, 7.71, 9.822], [6.447, 9.922, 11.26], [7.074, 8.534, 11.847], [6.201, 0.14, 6.25], [4.479, 6.776, 8.917], [1.066, 7.27, 12.771], [0.621, 1.501, 10.226], [4.22, 1.172, 8.57], [3.149, 1.154, 9.774], [7.399, 4.626, 5.314], [4.439, 8.884, 5.376], [8.222, 4.952, 7.761], [5.248, 6.187, 5.279], [5.667, 1.172, 9.33], [1.017, 6.368, 7.755], [5.783, 4.693, 5.697], [9.318, 7.638, 8.383], [0.535, 3.313, 12.14], [-0.006, 4.662, 11.412], [3.032, 9.623, 11.39], [3.31, 0.706, 11.328], [10.158, 0.642, 12.432], [8.778, 4.847, 6.214], [6.279, 7.58, 12.821], [7.301, 9.563, 6.753], [8.658, 9.953, 5.974], [8.966, 4.229, 11.03], [1.19, 7.506, 14.332], [10.303, 7.266, 7.139], [7.348, 1.937, 11.242], [10.142, 0.188, 8.07], [4.367, 7.405, 7.444], [8.054, 3.074, 10.302], [7.586, 9.566, 8.356], [0.325, 8.695, 6.485], [10.347, 1.604, 8.837], [0.586, 2.57, 6.21], [0.069, 5.973, 12.412], [6.732, 8.081, 6.351], [9.407, 9.657, 10.304], [4.337, 7.817, 10.144], [8.553, 8.959, 21.562], [5.054, 6.236, 21.761], [1.555, 7.71, 23.147], [3.734, 6.151, 15.713], [3.296, 1.314, 23.571], [-0.199, -0.126, 22.041], [5.047, 3.706, 21.565], [-0.199, 5.122, 22.048], [10.224, 5.615, 15.673], [5.056, 7.709, 23.152], [1.57, 10.05, 17.754], [7.843, 4.527, 17.519], [6.802, -0.128, 22.048], [1.737, 7.206, 17.378], [6.8, 1.312, 23.576], [8.851, 9.973, 17.823], [-0.196, 9.005, 23.514], [1.552, 6.235, 21.759], [-0.176, 3.329, 17.836], [-0.186, 1.002, 17.977], [1.55, 0.986, 21.755], [3.228, 1.493, 16.27], [8.548, 2.458, 23.152], [1.47, 8.812, 19.421], [3.282, -0.286, 19.912], [5.135, 7.489, 18.116], [8.75, 8.805, 19.438], [5.321, 2.974, 15.031], [1.548, 2.458, 23.148], [6.807, 9.005, 23.524], [3.244, 5.04, 19.87], [4.982, -0.075, 17.95], [3.303, 6.566, 23.571], [5.01, 4.919, 17.737], [1.847, 4.111, 14.912], [5.155, 3.866, 19.485], [3.143, 0.937, 18.183], [3.421, 6.292, 18.183], [-0.2, 1.311, 23.572], [3.302, 5.122, 22.046], [8.553, 6.236, 21.76], [7.131, 3.506, 15.772], [1.535, 3.68, 19.25], [8.551, 0.989, 21.759], [1.679, 6.033, 15.678], [2.166, 4.678, 17.501], [3.306, 9.008, 23.523], [-0.195, 6.563, 23.575], [8.831, 1.731, 19.148], [8.432, 3.626, 19.343], [5.059, 8.956, 21.566], [5.052, 0.985, 21.762], [3.622, 2.694, 18.909], [8.555, 7.709, 23.149], [6.801, 5.121, 22.049], [10.281, 4.652, 19.936], [8.659, 3.626, 14.563], [3.301, -0.128, 22.045], [6.791, 3.754, 23.526], [1.558, 8.957, 21.562], [-0.104, -0.341, 19.914], [5.048, 2.46, 23.151], [6.812, 9.791, 19.858], [-0.09, 7.654, 19.552], [4.894, 8.996, 19.432], [8.542, 3.708, 21.568], [6.806, 6.562, 23.577], [1.548, 3.707, 21.565], [6.619, 6.377, 17.25], [10.294, 3.754, 23.522], [3.297, 3.757, 23.523], [7.976, 7.278, 18.414], [3.621, 3.621, 15.919], [9.973, 6.03, 17.966], [7.085, 0.744, 18.266], [5.077, 7.526, 14.732], [8.365, 6.34, 14.223], [7.242, 1.614, 16.44], [6.845, 4.964, 19.969], [3.96, 9.208, 14.64], [3.192, 7.731, 19.605], [0.156, 1.301, 16.009], [1.782, 10.04, 15.268], [2.56, 7.112, 12.128], [-0.056, 3.356, 15.649], [5.364, 0.507, 15.343], [1.394, 1.739, 19.054], [6.552, 5.423, 15.394], [6.501, 2.506, 19.213], [4.771, 1.214, 11.816]]}, "run_times": ["melt and quench of 2 cells with the learned potential PET-MAD, 64 runs (162 atoms): 3,182 to 5,678 s each on 4 vCPUs (AMD EPYC, Intel Xeon).", "r²SCAN relaxation, 128 runs (162 atoms): 132 to 921 s each on 16 vCPUs (AMD EPYC, Intel Xeon).", "HSE06 single point, 4 runs (162 atoms): 503 to 770 s each on 16 vCPUs (AMD EPYC)."]}